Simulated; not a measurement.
{"formula": "SrErCuTe3", "space_group": "Cmcm", "property": "band gap", "method": {"name": "HSE06, without phonons or spin–orbit coupling, but for the values that name the coupling", "program": "our DFT code", "known_error": "In our tests on 80 compounds of Cu or Ag, HSE06 missed the measured gap by 0.35 eV on average, and was usually too narrow."}, "notes": ["Real 4f levels can lie within the gap, and absorb light below it.", "Coordinates of k are in the reciprocal axes of the conventional cell.", "The remaining notes are on the crystal's structure and ground state.", "Er is calculated as trivalent, with its 4f electrons held in the core, so their moment and levels are left out. Its PAW file is pslibrary's, regenerated with an added f projector that was set by agreement with VASP.", "The ground state's values with spin–orbit coupling are our DFT code's without it, plus the changes that VASP finds in r²SCAN, since our DFT code can't add it with our PAW files that hold 4f electrons in the core."], "caution": "The crystal's structure or ground state is in some doubt; see the notes after the results.", "values": {"band_gap_eV": 1.21, "gap_type": "indirect", "valence_top_at": "Γ", "conduction_bottom_at": "zone-boundary point k = (0, 1, 0)", "least_direct_gap_eV": 1.49, "least_direct_gap_at": "zone-boundary point k = (0, 1, 0)", "band_gap_with_spin_orbit_eV": 0.99, "least_direct_gap_with_spin_orbit_eV": 1.3}, "structure": {"cell": {"a": 4.303, "b": 14.402, "c": 11.202}, "sites": [["Sr", "4c", 0, 0.2455, 0.25], ["Er", "4a", 0, 0, 0], ["Cu", "4c", 0, 0.5298, 0.25], ["Te", "4c", 0, 0.9218, 0.25], ["Te", "8f", 0, 0.3597, 0.5636]], "relaxed_in": "r²SCAN+rVV10", "starting_structure": "a calculated one, made by putting other elements into a structure from the Materials Project or the Crystallography Open Database and relaxing it with the learned potential PET-OMat"}, "ground_state": {"method": "r²SCAN+rVV10", "program": "our DFT code", "energy_above_hull_meV_per_atom": 0, "band_gap_eV": 0.83, "band_gap_with_spin_orbit_eV": 0.61, "magnetic_order_without_4f_moments": "none"}, "notes_on_the_results": {"notes": ["The gap with spin–orbit coupling is HSE06's, less the 0.22 eV that the coupling takes from the gap in VASP's r²SCAN on this structure. That is only an estimate, and may be too wide, since VASP's band edges weren't searched for. The least direct gap with it is estimated in the same way. The coupling can't be added in our DFT code, since our PAW files with 4f electrons in the core are only scalar-relativistic.", "The remaining notes are on the crystal's structure and ground state.", "The ground state's band edges weren't searched for again with spin–orbit coupling, so its gap with that may be too wide."]}, "run_times": {"this_property": ["Our DFT code, HSE06 single point with band energies (12 atoms, 81 k-points, bands at 3 k-points): 6.2 min on 16 vCPUs (Intel Xeon).", "Our DFT code, HSE06 single point (12 atoms, 81 k-points): 3.5 min on 16 vCPUs (Intel Xeon).", "Together these used 2.6 vCPU-hours."]}}